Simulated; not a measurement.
{"formula": "TiFe2", "space_group": "Fd-3m", "property": "orbital make-up of the electronic states", "method": {"name": "r²SCAN, with Löwdin's projections of the states", "program": "our DFT code", "known_error": "In our tests on 61 crystals, our DFT code and VASP agreed within 0.05 eV on a centre and 1 point on a share nine times in ten, but another choice of orbitals often changes a share by 10 to 60% of itself, and typically moves a centre by 0.1 eV, or by 0.3 for an early metal's d and 0.7 for a metal's p."}, "notes": ["Our DFT code projects the states on free atoms' orbitals, made orthogonal by Löwdin's method, and our own script averages over energy, so counts and shares are approximate.", "A shell's centre is the mean energy of the middle 80% of its filled states, over all its element's atoms, and its marks are the means around their 10% and 90% points. Its count includes its share of the bonds, so a formally empty shell has one too.", "Energies are from the Fermi level, and states are counted down to −12 eV, or −17 for Ti 3d. A shell may have gaps between its marks, so its centre is a mean and needn't be a level. Weight in a distant band can pull a mark far out, and the centre too.", "Densities of states are of both spins, and are converged to about 5%, except beside narrow peaks and in dips. Those at the Fermi level are averaged over about 0.1 eV, so beside a steep edge they take in its tail.", "The rest of the states lies in shells that aren't named, such as most elements' outer s, or in no orbital, as between the atoms. Most metals' empty p shells aren't projected on, so their neighbours' counts and shares take in part of that weight.", "The remaining notes are on the crystal's structure and ground state.", "r²SCAN can give a metal moments that are too large, or that the real one lacks, and can choose the wrong order."], "structure": {"origin_choice": 2, "cell": {"a": 6.828}, "sites": [["Ti", "8a", 0.125, 0.125, 0.125], ["Fe", "16d", 0.5, 0.5, 0.5]], "relaxed_in": "r²SCAN", "starting_structure": "a calculated one from the Alexandria database"}, "values": {"filled_shells": {"Ti 3d": {"electrons_per_atom": 2.9, "centre_eV": -2.09, "lower_mark_eV": -4.1, "upper_mark_eV": -0.7}, "Fe 3d": {"electrons_per_atom": 6.8, "centre_eV": -2.71, "lower_mark_eV": -4.5, "upper_mark_eV": -1.1}}, "states_at_the_fermi_level_per_eV_per_atom": 0.7, "mean_states_per_eV_per_atom_in_ranges_from_the_fermi_level": {"−1.5 to 0 eV": 0.95, "−0.3 to 0 eV": 0.57, "0 to 0.3 eV": 0.75, "0 to 1.5 eV": 1.17}, "shares_at_the_fermi_level_percent": {"Fe 3d": 42, "Ti 3d": 37, "the rest": 21}, "states_at_the_fermi_level_per_eV_per_atom_of_its_element": {"Ti 3d": 0.77, "Fe 3d": 0.45}}, "ground_state": {"method": "r²SCAN", "program": "our DFT code", "energy_above_hull_meV_per_atom": 0, "magnetic_order": "ferrimagnetic"}, "notes_on_the_results": {"notes": ["Within 1.5 eV of the Fermi level the density of states, per eV and atom and averaged over about 0.1 eV, is highest (2.42) at the lower end of that range. Within 1.5 eV of the Fermi level it is lowest (0.28) at −0.50 eV."]}, "run_times": {"this_property": ["Our DFT code, r²SCAN single point with density of states (6 atoms, 9×9×9 k-mesh, 17×17×17 k-mesh for the density of states, spin-polarised): 35 s on 4 vCPUs (AMD EPYC)."]}}